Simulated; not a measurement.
{"formula": "SrLaSn6", "space_group": "R-3m", "property": "plasma frequency and Fermi velocity", "method": {"name": "r²SCAN", "program": "The DFT code and BoltzTraP2 26.3.1", "known_error": "In our tests on 28 metals, its plasma frequencies missed the measured ones by 13% in the median and were mostly too high, most of all in the magnets Fe and FeSn, at 1.7 and 2.6 times the measured."}, "notes": ["BoltzTraP2 interpolated the bands from 2480 irreducible k-points. The sums over the Fermi surface are at 300 K, without spin–orbit coupling. The plasma frequency is Drude's, unscreened. All electrons are taken to have one mean free path λ, which isn't calculated. Correlations that make electrons heavier are left out.", "The remaining notes are on the crystal's structure and ground state.", "r²SCAN puts grey tin, the reference for Sn, about 0.1 eV per atom too far below white tin, the metal (against the real difference in Mehl et al., arXiv:2010.07168). So a metal's formation energy can be about 0.1 eV too high for each Sn atom, as our fit to measured intermetallics also finds, with a wide scatter. That changes its energy above the hull only where elemental Sn is a competing phase."], "caution": "The crystal's structure or ground state is in some doubt; see the notes after the results.", "values": {"plasma_frequency_eV": 4.34, "rms_fermi_velocity_1e5_m_per_s": 6.25, "resistivity_times_mean_free_path_1e-16_ohm_m2": 18.1, "lowest_plasma_frequency_eV": 3.58, "highest_plasma_frequency_eV": 5.56, "resistivity_times_mean_free_path_along_best_axis_1e-16_ohm_m2": 12.5, "resistivity_times_mean_free_path_along_worst_axis_1e-16_ohm_m2": 23.4}, "structure": {"cell": {"a": 6.902, "c": 33.135}, "sites": [["Sr", "6c", 0, 0, 0.2091], ["La", "6c", 0, 0, 0.372], ["Sn", "18h", 0.1474, 0.8526, 0.9581], ["Sn", "18h", 0.1595, 0.8405, 0.5416]], "relaxed_in": "r²SCAN", "starting_structure": "a calculated one, made by putting other elements into a structure from the Materials Project or the Crystallography Open Database and relaxing it with the learned potential PET-OMat"}, "ground_state": {"method": "r²SCAN", "program": "dft", "energy_above_hull_meV_per_atom": 47, "magnetic_order": "none"}, "notes_on_the_results": {"notes": ["The plasma frequency is 3.58 eV in the ab plane and 5.56 along c, with a root mean square of 4.34. On their own k-mesh, these sums have 0.53 states per eV and atom at the Fermi level.", "The resistivity times λ is 23.4 × 10⁻¹⁶ Ω m² in the ab plane and 12.5 along c, with a harmonic mean of 18.1.", "The remaining notes are on the crystal's structure and ground state.", "Another structure of this formula, one from Alexandria in space group P4/mmm, lies 8 meV per atom below the crystal."]}, "run_times": {"this_property": ["r²SCAN single point with band energies, 12 runs (16 atoms, 108 k-points): from 15 s (bands at 28 k-points) to 2.8 min (bands at 1,240 k-points) on 16 vCPUs (Intel Xeon), summing to 16 min.", "BoltzTraP2, band interpolation and Boltzmann transport, 6 runs (16 atoms): from 3 s (8 bands, 28 irreducible k-points) to 39 s (8 bands, 2,480 irreducible k-points) on 4 vCPUs (AMD EPYC), summing to 71 s.", "Together these used 4.4 vCPU-hours."]}}